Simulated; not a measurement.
{"formula": "Y5Sn3", "space_group": "P6_3/mcm", "property": "relaxed structure and ground state", "method": {"name": "optB86b-vdW", "program": "VASP 6.6.1", "in_general": "The crystal is relaxed with density functional theory in VASP, a plane-wave PAW code, using optB86b-vdW, a nonlocal van der Waals functional, with spin. DFT starts from a learned potential's guess (PET-MAD or PET-OMat) where that lies near the starting structure, and from the starting structure too where the guess goes far. A few collinear magnetic orders are tried wherever a moment survives, and the relaxation keeps the starting symmetry unless such an order lowers it. All this is at 0 K, for perfectly ordered crystals, without zero-point energy, spin–orbit coupling or a Hubbard U. VASP gives the energies, forces and stresses, and our own optimiser moves the atoms and the cell, with the stress corrected for the finite cutoff."}, "values": {"volume_Å3_per_atom": 27.96, "density_g_per_cm3": 5.94, "formation_energy_eV_per_atom": -0.82, "band_gap_eV": 0.0, "magnetic_order": "none"}, "structure": {"cell": {"a": 8.904, "c": 6.516}, "sites": [["Y", "4d", "1/3", "2/3", 0], ["Y", "6g", 0.2386, 0, 0.25], ["Sn", "6g", 0.605, 0, 0.25]], "relaxed_in": "optB86b-vdW", "starting_structure": "a measured one from the Crystallography Open Database", "before_relaxation": {"space_group": "P6_3/mcm", "cell": {"a": 8.902, "c": 6.536}, "sites": [["Y", "4d", "1/3", "2/3", 0], ["Y", "6g", 0.25, 0, 0.25], ["Sn", "6g", 0.61, 0, 0.25]]}}, "measured": ["Measured at an unlisted temperature: a = 8.902 Å and c = 6.536 Å (Acta Chemica Scandinavica 18, 2394, 1964; COD 1527516). The relaxed volume is 0.3% smaller. In the measured cell, the relaxed fractional coordinates put every atom within 0.11 Å of its measured place."], "notes_on_the_results": {"notes": ["Relaxed Y₅Sn₃: space group P6_3/mcm, 16 atoms in the primitive cell, 27.96 Å³ per atom, 5.94 g/cm³", "Neighbours: Y1 has 6 Sn at 3.18 Å and 8 Y (2 at 3.26 and 6 at 3.83 Å). Y2 has 5 Sn (2 at 3.07, 1 at 3.26 and 2 at 3.54 Å) and 10 Y (2 at 3.68, 4 at 3.83 and 4 at 3.89 Å). Sn has 9 Y at 3.07 to 3.54 Å. The shortest Sn–Sn distance is 3.76 Å.", "Formation energy: −0.820 eV per atom, from hcp Y (space group P6_3/mmc) and white Sn (space group I4_1/amd; optB86b-vdW puts this form 23 meV per atom lower than grey Sn).", "Magnetism: no moments. No lower state came from starting with parallel spins.", "Band gap (optB86b-vdW): none, so it is a metal. The density of states at the Fermi level, averaged over about 0.1 eV, is 0.57 per eV per atom."]}, "run_times": {"this_calculation": ["VASP, optB86b-vdW single point, 4 runs (16 atoms): from 1.9 min (12 k-points, spin-polarised, light settings) to 13 min (80 k-points, spin-polarised, light settings) on 32 vCPUs, summing to 23 min.", "The learned potential PET-OMat, finite-difference Hessian to precondition DFT's relaxation (16 atoms): 10 s on 4 vCPUs (AMD EPYC).", "VASP, optB86b-vdW relaxation (16 atoms, 80 k-points, 7 steps): 19 min on 32 vCPUs (AMD EPYC).", "VASP, optB86b-vdW single point with band energies (16 atoms, 150 k-points, bands at 35 k-points): 8.8 min on 32 vCPUs (AMD EPYC).", "Together these used 27 vCPU-hours."]}}